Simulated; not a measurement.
{"formula": "ScGa3N4", "space_group": "Cm", "property": "vacancy", "of": {"defect": "Ga vacancy", "site": ["Ga", "2a", 0.7493, 0, 0.4161], "charge": 0}, "method": {"name": "r²SCAN supercell, relaxed in a fixed cell", "program": "dft", "known_error": "In 25 pure metals the vacancy's energy was 0.3 eV from the measured one on average and up to 1.1 eV off, and five vacancies other than O's in compounds with a gap were 0.2 to 1.1 eV too low; no alloy or metallic compound was checked, and of magnetic compounds only two oxides, whose O vacancies were 0.3 and 0.9 eV too high."}, "notes": ["It is in a supercell of 80 atoms that repeats every 10.1 Å.", "In the compound the chemical potential of Ga is at most its element's, and wherever it is lower, the vacancy costs less by as much.", "Only the neutral defect was calculated, though in a crystal with a gap a charged one may cost less.", "An element's sites are numbered in the order in which the structure lists them.", "The remaining notes are on the crystal's structure and ground state.", "The gap in r²SCAN is typically 20 to 30% too narrow, by our tests."], "caution": "Some of these results are doubtful; see the notes after them.", "values": {"formation_energy_with_its_atom_put_in_its_element_eV": 7.14, "the_same_with_no_atom_moved_eV": 8.01, "element_as": "α-Ga (space group Cmce)", "change_of_net_moment_muB": 3.0}, "structure": {"cell": {"a": 11.922, "b": 3.263, "c": 5.664, "beta": 118.33}, "sites": [["Sc", "2a", 0, 0, 0], ["Ga", "2a", 0.2433, 0, 0.9038], ["Ga", "2a", 0.4974, 0, 0.4916], ["Ga", "2a", 0.7493, 0, 0.4161], ["N", "2a", 0.057, 0, 0.7067], ["N", "2a", 0.3067, 0, 0.3015], ["N", "2a", 0.5645, 0, 0.242], ["N", "2a", 0.8014, 0, 0.8011]], "relaxed_in": "r²SCAN", "starting_structure": "an ordered model of a disordered alloy, made by putting other elements into a structure from the Materials Project or the Crystallography Open Database and relaxing it with the learned potential PET-OMat"}, "ground_state": {"method": "r²SCAN", "program": "dft", "energy_above_hull_meV_per_atom": 135, "magnetic_order": "none"}, "notes_on_the_results": {"notes": ["Of the sites that DFT relaxed, the cheapest is Ga3.", "Relaxing moves the nearest atoms: 4 N by 0.06 to 0.34 Å outwards.", "The crystal's gap in r²SCAN is 2.58 eV, and the vacancy leaves 3.0 empty states in it, about 1.3 eV above the valence band. Its filled levels lie up to about 0.1 eV above the valence band.", "Many real oxides, nitrides and halides trap a hole on one or two anions beside a cation's vacancy, and a functional without exact exchange tends to spread it. So such a vacancy's empty levels may lie much deeper in the gap, and nothing here shows that it is a shallow acceptor.", "A learned potential (PET-OMat) gave DFT its first guesses. It also pushed the atoms around this vacancy to look for other minima, and found five low ones, of which DFT took the three lowest. None of those led DFT to a clearly lower form. From the undistorted crystal, DFT reached the same energy. 12 further starting structures for DFT had a new bond between two of the vacancy's anions. Those gave no clearly lower form. Also relaxed: Ga1 from its first guess, 0.14 eV higher (its largest move is N's 0.35 Å and its highest filled level lies about 0.3 eV above the valence band); Ga2 from its first guess, 0.27 eV higher (its largest move is N's 0.33 Å); Ga3 from a pushed guess, 0.49 eV higher (its largest move is Ga's 1.00 Å and its shortest new contact is Ga–N at 2.04 Å); Ga2 from a pushed guess, 0.49 eV higher; Ga2 from another pushed guess, 0.63 eV higher; Ga1 from a pushed guess, 0.63 eV higher; Ga2 from another pushed guess, 0.67 eV higher; Ga1 from another pushed guess, 0.77 eV higher; Ga3 from another pushed guess, 0.81 eV higher; Ga2 from another pushed guess, 1.01 eV higher; Ga2 from a starting structure with bonded anions, 1.05 eV higher; Ga1 from another pushed guess, 1.07 eV higher; and 7 more."]}, "run_times": {"this_property": ["The learned potential PET-OMat, relaxations of a supercell with a vacancy (79 atoms, 3 defect positions): 57 s on 16 vCPUs (Intel Xeon).", "r²SCAN relaxation in a fixed cell, 63 runs (9 k-points): from 27 s (80 atoms, 4 steps) to 3.7 min (79 atoms, spin-polarised, 12 steps) on 16 vCPUs (AMD EPYC), summing to 85 min.", "r²SCAN single point, 71 runs (79 atoms, spin-polarised): from 34 s (9 k-points) to 1.7 min (3×3×3 k-mesh) on 16 vCPUs (AMD EPYC), summing to 60 min.", "r²SCAN single point, 2 runs (8 atoms): 7 s (90 k-points) and 10 s (270 k-points) on 4 vCPUs (AMD EPYC).", "Together these used 39 vCPU-hours.", "Its runs, timed or not, include those on the perfect crystal, but not any shared ones behind its element's energy."]}}